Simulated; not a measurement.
{"material": "amorphous Sb₁₈Ge₁₄Te₅₁Se₁₇", "nominal_atomic_percent": {"Ge": 14.0, "Sb": 18.0, "Se": 17.0, "Te": 51.0}, "how_its_cells_were_made": "A learned potential (a NEP) cooled 6 melts of about 100 atoms (starting temperature 1200 K) at 0.7 K/ps, under 0.3 GPa, and another, PET-MAD, annealed them. VASP, in r²SCAN+rVV10 without spin, then relaxed each glass's atoms and volume at 0 K. The melts were cooled under a load, which was chosen to bring six trial glasses near their measured densities. So fast a quench leaves more disorder than a real glass has, and the composition may really crystallise or unmix.", "cell": "Number 4 of 6. One cell's values scatter about the glass's.", "atoms_in_the_cell": {"Ge": 14, "Sb": 18, "Se": 17, "Te": 51}, "structure": {"method": "A learned potential's quench, last relaxed in r²SCAN+rVV10 by our DFT code.", "cubic_cell_side_angstrom": 14.913, "positions_angstrom": {"Ge": [[10.87, 4.32, 8.59], [1.0, 8.32, 9.19], [14.81, 11.9, 0.44], [2.8, 12.77, 2.12], [0.27, 0.93, 10.28], [5.22, 7.83, 4.02], [11.99, 3.13, 2.43], [14.4, 9.03, 13.32], [13.37, 8.18, 2.67], [6.7, 11.75, 9.29], [6.75, 1.3, 4.2], [10.97, 6.78, 4.25], [3.4, 6.6, 11.65], [3.67, 4.37, 3.26]], "Sb": [[5.1, 14.86, 10.55], [3.36, 10.95, 11.85], [0.43, 3.12, 14.91], [9.29, 6.59, 10.86], [3.25, 0.23, 5.82], [14.13, 0.61, 2.9], [11.94, 2.77, 10.52], [2.85, 3.29, 9.46], [9.81, 10.94, 6.32], [3.07, 5.65, 6.61], [12.73, 11.92, 3.96], [6.31, 12.4, 4.19], [2.39, 7.08, 14.83], [12.62, 11.89, 9.45], [13.82, 0.85, 6.78], [8.89, 1.99, 7.0], [10.29, 4.02, 14.04], [10.42, 8.13, 14.76]], "Se": [[7.32, 3.27, 5.37], [1.33, 6.03, 12.6], [4.65, 7.51, 13.41], [11.06, 8.85, 2.96], [3.26, 8.33, 9.95], [11.74, 1.37, 4.0], [14.45, 13.71, 4.86], [14.21, 2.81, 9.13], [3.3, 8.61, 2.75], [5.75, 5.66, 3.23], [2.22, 1.69, 11.45], [13.04, 10.86, 13.93], [13.32, 6.71, 4.62], [4.6, 4.76, 10.7], [11.15, 3.25, 6.49], [6.5, 14.48, 5.82], [1.66, 9.79, 14.0]], "Te": [[0.66, 6.03, 8.05], [1.25, 10.2, 7.37], [4.27, 1.42, 3.19], [4.08, 10.57, 1.09], [1.95, 6.22, 4.11], [0.87, 14.29, 8.25], [7.03, 10.72, 6.85], [11.43, 6.9, 8.26], [3.07, 12.43, 4.84], [10.05, 11.04, 0.43], [0.01, 10.19, 3.19], [5.24, 13.96, 1.89], [10.13, 10.67, 9.11], [13.75, 8.47, 10.73], [13.45, 10.5, 7.09], [10.1, 4.97, 2.53], [7.19, 7.84, 9.47], [9.09, 12.9, 3.45], [1.58, 0.67, 0.81], [10.31, 13.72, 5.98], [12.66, 13.42, 1.49], [12.31, 1.9, 0.12], [10.46, 8.83, 12.05], [13.92, 7.0, 0.28], [3.94, 13.22, 13.47], [7.12, 11.02, 0.73], [14.42, 4.14, 2.48], [0.85, 11.93, 11.08], [13.42, 0.08, 12.01], [9.46, 7.25, 6.37], [6.83, 10.0, 11.26], [7.09, 3.12, 1.03], [11.64, 14.42, 8.66], [4.14, 12.43, 9.2], [5.62, 1.69, 14.09], [8.31, 3.99, 8.98], [7.77, 5.5, 13.13], [5.0, 1.82, 8.36], [3.09, 4.27, 0.6], [8.38, 0.87, 2.19], [0.84, 13.79, 13.29], [1.1, 2.06, 5.13], [12.27, 5.01, 12.21], [9.93, 12.46, 13.02], [7.79, 14.03, 9.99], [9.57, 1.53, 12.9], [7.03, 12.68, 13.27], [7.77, 7.33, 0.37], [7.42, 9.11, 3.6], [4.62, 8.0, 6.61], [7.12, 2.34, 11.84]]}}, "density": {"method": "The volume that VASP's r²SCAN+rVV10 gave after the learned potential's quench.", "known_error": "It was about 4% under the measured density in 32 chalcogenide glasses and films.", "g_per_cm3": 5.54}, "thermal_conductivity": {"method": "Calculated by the harmonic theory of Allen and Feldman, in r²SCAN+rVV10 without spin, by our plane-wave PAW DFT code. That relaxed the cell's atoms again at its volume, to 0.003 eV/Å, and found its force constants by perturbation theory, at 300 eV and Γ. They were interpolated to 4×4×4 wavevectors, with the long-ranged forces of the Born charges. A mode's diffusivity sums its couplings to the others by the heat flux, and we gave that sum's delta function a Gaussian's standard deviation of 0.3 meV, which is four spacings of the lower half of the modes. The modes have Bose–Einstein statistics, and the structure is frozen at every temperature. Anharmonicity, the long free paths of sound waves, any electrons' heat and a film's interfaces are left out.", "known_error": "It usually reads low, and it failed its check on changes. For about 35 chalcogenide glasses and films at room temperature, it gave a median of about 0.75 of the measured value, and 0.6 to 1.15 for eight in ten. Most bulk selenides read about 0.7, as did Ge₂Sb₂Te₅, the best-measured film, while one laboratory's films and two Te-rich glasses mostly read high. It followed the changes among bulk Ge–Ga–Se glasses, but among like tellurides it did worse than assuming none. Other temperatures are unchecked, and many such glasses soften or crystallise below 600 K.", "at_300_k_w_per_m_k": 0.146, "along_x_y_and_z_at_300_k_w_per_m_k": [0.144, 0.147, 0.148], "by_temperature_w_per_m_k": {"100 K": 0.138, "150 K": 0.143, "200 K": 0.145, "250 K": 0.146, "300 K": 0.146, "400 K": 0.147, "500 K": 0.147, "600 K": 0.147}}, "dielectric_response": {"method": "Perturbation theory in r²SCAN+rVV10 by our DFT code, on one shifted k-point, with the ions' part from the harmonic modes at Γ. One soft mode can dominate that part in a cell.", "known_error": "These weren't checked against measurements, and defect levels in a quenched cell's gap can inflate them. In 99 chalcogenide cells the electronic constant was a median 6% above that of a method in VASP, and the static one 9%. In this cell, the program warned that the k-points may be too few for this response.", "electronic_dielectric_constant": 17.8, "static_dielectric_constant": 39.6, "mean_born_charges_e": {"Ge": 2.45, "Sb": 3.26, "Se": -1.99, "Te": -1.16}}, "run_times": ["r²SCAN+rVV10 relaxation, perturbation theory with a field and Allen–Feldman sums in our DFT code (100 atoms): 3,156 s on 16 vCPUs (AMD EPYC)."]}